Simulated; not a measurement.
{"formula": "LaSb", "space_group": "Fm-3m", "property": "relaxed structure and ground state", "method": {"name": "r²SCAN", "program": "ABINIT 10.8.3", "in_general": "The crystal is relaxed with density functional theory in ABINIT, a plane-wave PAW code, using r²SCAN, a meta-GGA functional, with spin. DFT starts from a learned potential's guess (PET-MAD or PET-OMat) where that lies near the starting structure, and from the starting structure too where the guess goes far. A few collinear magnetic orders are tried wherever a moment survives, and the relaxation keeps the starting symmetry unless such an order lowers it. All this is at 0 K, for perfectly ordered crystals, without zero-point energy, spin–orbit coupling, a Hubbard U or long-range dispersion forces. ABINIT's PAW files are the JTH set, which was made with PBE."}, "values": {"volume_Å3_per_atom": 35.39, "density_g_per_cm3": 6.12, "formation_energy_eV_per_atom": -1.526, "band_gap_eV": 0.0, "magnetic_order": "none"}, "structure": {"cell": {"a": 6.566}, "sites": [["La", "4a", 0, 0, 0], ["Sb", "4b", 0.5, 0.5, 0.5]], "relaxed_in": "r²SCAN", "starting_structure": "a measured one from the Crystallography Open Database", "before_relaxation": {"space_group": "Fm-3m", "cell": {"a": 6.49}, "sites": [["La", "4a", 0, 0, 0], ["Sb", "4b", 0.5, 0.5, 0.5]]}}, "measured": ["Measured at an unlisted temperature: a = 6.490 Å (Abdusalyamova et al., Journal of the Less-Common Metals 166, 221, 1990; COD 1537613). The relaxed volume is 3.5% larger."], "notes_on_the_results": {"notes": ["Relaxed LaSb: space group Fm-3m, 2 atoms in the primitive cell, 35.39 Å³ per atom, 6.12 g/cm³", "Neighbours: La has 6 Sb at 3.28 Å [octahedron]. Sb has 6 La at 3.28 Å [octahedron].", "Formation energy: −1.526 eV per atom, from double hcp La (space group P6_3/mmc) and rhombohedral Sb (space group R-3m).", "Magnetism: no moments. No lower state came from starting with parallel spins.", "Band gap (r²SCAN): none, as the valence and conduction bands overlap, by at least 0.17 eV. The density of states at the Fermi level, averaged over about 0.1 eV, is 0.06 per eV per atom."]}, "run_times": {"this_calculation": ["ABINIT, r²SCAN single point, 3 runs (2 atoms, light settings): from 40 s (8×8×8 k-mesh) to 70 s (8×8×8 k-mesh, spin-polarised) on 16 vCPUs (AMD EPYC), summing to 2.7 min.", "The learned potential PET-OMat, finite-difference Hessian to precondition DFT's relaxation, 2 runs (2 atoms): 8 to 9 s each on 4 vCPUs (Intel Xeon).", "ABINIT, r²SCAN relaxation, 2 runs (2 atoms, 3 steps): 91 s (12×12×12 k-mesh) and 2.2 min (9×9×9 k-mesh) on 16 vCPUs (AMD EPYC).", "ABINIT, r²SCAN single point with band energies (2 atoms, 9×9×9 k-mesh, bands at 259 k-points): 82 s on 16 vCPUs (Intel Xeon).", "Together these used 2.1 vCPU-hours."]}}